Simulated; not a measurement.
{"formula": "CeEuAgTe2Se", "space_group": "Cmcm", "property": "effective masses", "method": {"name": "r²SCAN+rVV10 without spin–orbit coupling or phonons, as the bare bands' conductivity masses, averaged over each edge's carriers at 300 K", "program": "The DFT code and BoltzTraP2 26.3.1"}, "notes": ["A carrier's mass is the harmonic mean over directions.", "The distance to the next band is the least at one k-point, among the states within 0.1 eV of the edge.", "A density-of-states mass is that of one band with both spins which would hold as many carriers.", "The moments are held in their order, which a real crystal may have lost at 300 K. Another order, even of nearly the same energy, can halve or double a heavy mass.", "Values are capped at 50 mₑ. A heavier mass is only rough, and the interpolation's noise can make it far too light.", "r²SCAN+rVV10 puts europium's filled 4f states too high, so the holes here may be theirs where a real crystal's aren't.", "Coordinates of k are in the reciprocal axes of the conventional cell.", "The remaining notes are on the crystal's structure and ground state.", "r²SCAN leaves the 4f electron of trivalent Ce at the Fermi level, which can make an insulator a metal. A partly filled 4f shell has several states in r²SCAN, and a calculation can end in one that is up to 0.1 eV per atom above the lowest. r²SCAN can make the volume of a compound of divalent Eu 5% too small.", "r²SCAN puts europium's filled 4f states too high, so the real gap may be much wider than r²SCAN's.", "The ground state's two gaps alone don't show whether spin–orbit coupling has inverted the bands.", "With spin–orbit coupling a gap in r²SCAN+rVV10 is usually too narrow, unless the bands are inverted, so it needn't be nearer the real one than the gap without.", "r²SCAN+rVV10 can choose the wrong magnetic order, or give one to a crystal that really has none."], "caution": "Some of these results are doubtful; see the notes after them.", "structure": {"cell": {"a": 4.408, "b": 14.422, "c": 11.001}, "sites": [["Ag", "4c", 0, 0.4787, 0.25], ["Ce", "4a", 0, 0, 0], ["Eu", "4c", 0, 0.7366, 0.25], ["Te", "8f", 0, 0.348, 0.0646], ["Se", "4c", 0, 0.0862, 0.25]], "relaxed_in": "r²SCAN+rVV10", "starting_structure": "a calculated one from the Open Quantum Materials Database"}, "values": {"electron_mass_mₑ": 1.5, "electron_masses_by_direction_mₑ": {"along a": 1.3, "along b": 1.3, "along c": 2.0}, "electron_density_of_states_mass_mₑ": 1.0, "effective_density_of_conduction_states_at_300_K_per_cm3": 2.7e+19, "conduction_bottom_at": "zone-boundary point k = (0, 1, 0)", "distance_to_the_next_conduction_band_of_its_spin_eV": 0.01, "distance_to_the_conduction_bottom_of_the_other_spin_eV": 0.14, "hole_mass_mₑ": "over 50", "hole_masses_by_direction_mₑ": {"along c": "over 50", "along a": "over 50", "along b": "over 50"}, "hole_density_of_states_mass_mₑ": 35, "effective_density_of_valence_states_at_300_K_per_cm3": 5.2e+21, "valence_top_at": "near k = (0.3, 0, 0.33)", "distance_to_the_next_valence_band_of_its_spin_eV": 0.0, "distance_to_the_valence_top_of_the_other_spin_eV": 0.88}, "ground_state": {"method": "r²SCAN+rVV10", "program": "dft", "energy_above_hull_meV_per_atom": 30, "magnetic_order": "ferromagnetic", "kind_of_order_is_decided_in_this_method": false}, "notes_on_the_results": {"notes": ["Spin–orbit coupling, which is left out, takes much of r²SCAN+rVV10's gap, so the real masses may be far from these, and even several times lighter.", "Holes, whose edge lies at a point near k = (0.3, 0, 0.33): 74 mₑ along c, 89 along a and 170 along b, with a harmonic mean of 98. Their density-of-states mass, that of one band with both spins which would hold as many carriers as all their valleys do, is 35.0 mₑ. At the edge's own wavevector, the next band of its spin lies 0.03 eV lower. Among the states within 0.1 eV of the edge, that vertical distance falls to zero. The other spin's edge lies about 0.88 eV lower.", "HSE06 puts the valence top at Γ, so the holes' masses may differ from these.", "The gap of these bands, 0.34 eV, is well under HSE06's, 1.33, so their edges may be other states than the real ones, or have other shapes.", "The conduction band may be cerium's 4f, which r²SCAN misplaces.", "The remaining notes are on the crystal's structure and ground state.", "The magnetic order is undecided, since the states that were compared may fill their orbitals differently."], "on_the_method": {"known_error": "We have no test on magnets or on bands as narrow as its holes', whose masses depend strongly on the functional, and whose real carriers often hop as small polarons."}}, "run_times": {"this_property": ["r²SCAN+rVV10 single point with band energies, 6 runs (12 atoms, 120 k-points, spin-polarised): from 1.7 min (bands at 1 k-point) to 6.5 min (bands at 320 k-points) on 16 vCPUs (Intel Xeon), summing to 21 min.", "BoltzTraP2, band interpolation and Boltzmann transport (12 atoms, 24 bands, 271 irreducible k-points): 7 s on 4 vCPUs (AMD EPYC).", "Together these used 5.6 vCPU-hours."]}}